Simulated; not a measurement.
{"formula": "CrFe2Rh9", "space_group": "P4/mmm", "property": "plasma frequency and Fermi velocity", "method": {"name": "r²SCAN", "program": "The DFT code and BoltzTraP2 26.3.1", "known_error": "In our tests on 28 metals, its plasma frequencies missed the measured ones by 13% in the median and were mostly too high, most of all in the magnets Fe and FeSn, at 1.7 and 2.6 times the measured."}, "notes": ["BoltzTraP2 interpolated the bands from 2052 irreducible k-points. The sums over the Fermi surface are at 300 K, without spin–orbit coupling. The plasma frequency is Drude's, unscreened. All electrons are taken to have one mean free path λ, which isn't calculated. Correlations that make electrons heavier are left out.", "These are the figures of the magnetic order that is given, and can change much with that order.", "The remaining notes are on the crystal's structure and ground state.", "r²SCAN puts the magnetic metals Cr, Fe and Co too low in energy beside many of their compounds, so one that has been made can seem unstable, most of all where that element is among its competing phases.", "r²SCAN can give a metal moments that are too large, or that the real one lacks, and can choose the wrong order."], "structure": {"cell": {"a": 3.775, "c": 11.367}, "sites": [["Cr", "1a", 0, 0, 0], ["Fe", "2g", 0, 0, 0.3355], ["Rh", "1c", 0.5, 0.5, 0], ["Rh", "2e", 0, 0.5, 0.5], ["Rh", "2h", 0.5, 0.5, 0.3325], ["Rh", "4i", 0, 0.5, 0.1657]], "relaxed_in": "r²SCAN", "starting_structure": "a calculated one from the Alexandria database"}, "values": {"plasma_frequency_eV": 5.09, "rms_fermi_velocity_1e5_m_per_s": 4.05, "resistivity_times_mean_free_path_1e-16_ohm_m2": 8.55, "lowest_plasma_frequency_eV": 4.71, "highest_plasma_frequency_eV": 5.27, "resistivity_times_mean_free_path_along_best_axis_1e-16_ohm_m2": 8.04, "resistivity_times_mean_free_path_along_worst_axis_1e-16_ohm_m2": 9.79, "spin_polarisation_of_current_percent": 12}, "ground_state": {"method": "r²SCAN", "program": "dft", "energy_above_hull_meV_per_atom": 9, "magnetic_order": "ferrimagnetic"}, "notes_on_the_results": {"notes": ["The plasma frequency is 5.27 eV in the ab plane and 4.71 along c, with a root mean square of 5.09.", "The resistivity times λ is 8.04 × 10⁻¹⁶ Ω m² in the ab plane and 9.79 along c, with a harmonic mean of 8.55.", "The mean plasma frequency is 3.81 eV for the majority spin and 3.38 eV for the minority spin, which add in squares. In these sums the two spins have 0.32 and 0.50 states per eV and atom, with root-mean-square velocities of 4.84 and 3.44 × 10⁵ m/s. With one relaxation time, the current's spin polarisation is 12%, in favour of the majority spin."]}, "run_times": {"this_property": ["r²SCAN single point with band energies, 16 runs (12 atoms, 486 k-points, spin-polarised): from 18 s (bands at 56 k-points) to 51 s (bands at 320 k-points) on 16 vCPUs (AMD EPYC), summing to 10 min.", "BoltzTraP2, band interpolation and Boltzmann transport, 5 runs (12 atoms): from 6 s (30 bands, 56 irreducible k-points) to 52 s (31 bands, 2,052 irreducible k-points) on 4 vCPUs (AMD EPYC), summing to 97 s.", "Together these used 2.9 vCPU-hours."]}}